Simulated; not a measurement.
{"formula": "Rb3Sc2PaTe6", "space_group": "C2/m", "property": "electric field gradients and quadrupole couplings", "method": {"name": "r²SCAN+rVV10", "program": "dft", "known_error": "In our tests on 74 crystals, none a known magnet or with a U, 83 quadrupole couplings lay typically 10% from the measured ones, but small ones can be far off, and in four salts with nearly degenerate d orbitals Fe's Mössbauer splittings were mostly 1.6 to 3 times too large."}, "notes": ["The gradients are for atoms at rest. Vzz is the tensor's principal value of largest size. A coupling is the size of eQVzz/h, for the isotope's tabulated quadrupole moment Q (Stone, IAEA, INDC(NDS)-0833, 2021). A site's number counts its element's sites in the structure's order.", "Spin–orbit coupling is left out, which can move the gradients at and beside Pa and Te. In our tests it moved some heavy elements' by next to nothing, and Bi's in Bi₂Se₃ by over half.", "The gradients are those of the magnetic state, whose order, uneven filling of the orbitals or slight distortion can give a site a gradient or an asymmetry that the structure's symmetry forbids. Where it makes a site's atoms differ, the largest is given. An NQR line leaves out the hyperfine field of that order, which would split it.", "The remaining notes are on the crystal's structure and ground state.", "Few compounds of Pa have been made, so a missing competing phase is likelier than usual.", "A partly filled 5f shell has several states in r²SCAN, and a calculation can end in one that is up to 0.1 eV per atom above the lowest, with another gap and another ranking of the magnetic orders. In our tests, r²SCAN's volumes for metals with moments on uranium, plutonium or americium ran from 6% too small to 15% too large.", "The ground state's moments on protactinium are the spins alone, without the orbital moments that spin–orbit coupling brings. The real moments on protactinium, and their order, may be quite different, and in many such metals they vanish.", "DFT can miss strong correlation in the 5f bands of protactinium, so the real states at the Fermi level may be quite different.", "r²SCAN+rVV10 can give a metal moments that are too large, or that the real one lacks, and can choose the wrong order."], "caution": "Some of these results are doubtful; see the notes after them.", "structure": {"cell": {"a": 7.595, "b": 13.121, "c": 8.815, "beta": 106.69}, "sites": [["Rb", "2a", 0, 0, 0], ["Rb", "4g", 0, 0.338, 0], ["Sc", "4h", 0, 0.1679, 0.5], ["Pa", "2d", 0, 0.5, 0.5], ["Te", "4i", 0.2181, 0, 0.6959], ["Te", "8j", 0.2398, 0.3268, 0.6982]], "relaxed_in": "r²SCAN+rVV10", "starting_structure": "a calculated one from the Alexandria database"}, "values": {"sites": {"Rb1": {"Vzz_1e21_V_per_m2": -4.29, "asymmetry": 0.0, "isotope": "87Rb", "quadrupole_coupling_size_MHz": 13.8, "highest_NQR_line_MHz": 6.92}, "Rb2": {"Vzz_1e21_V_per_m2": -4.21, "asymmetry": 0.04, "isotope": "87Rb", "quadrupole_coupling_size_MHz": 13.6, "highest_NQR_line_MHz": 6.79}, "Sc": {"Vzz_1e21_V_per_m2": -0.41, "asymmetry": 0.93, "Vzz_axis": "at 45° to its shortest bond (to Te)", "isotope": "45Sc", "quadrupole_coupling_size_MHz": 2.16, "highest_NQR_line_MHz": 0.42}, "Pa": {"Vzz_1e21_V_per_m2": null}, "Te1": {"Vzz_1e21_V_per_m2": -6.19, "asymmetry": 0.43}, "Te2": {"Vzz_1e21_V_per_m2": -6.3, "asymmetry": 0.35}}}, "ground_state": {"method": "r²SCAN+rVV10", "program": "dft", "energy_above_hull_meV_per_atom": 19, "magnetic_order": "antiferromagnetic"}, "notes_on_the_results": {"notes": ["In 10²¹ V/m², Vzz comes out as +5.52 (asymmetry 0.62) at Pa. That isn't given as a value, since the f shell may be partly filled, and this calculation can't be relied on for which of its orbitals are filled.", "At Sc, a coarser mesh of k-points changes the gradient by 6%.", "At Rb1, Rb2, Te1 and Te2, a coarser mesh of k-points may change the gradient by up to a quarter, or by 0.04 × 10²¹ V/m² where it is small.", "Where the asymmetry is near 1, Vzz's sign and axis say little."]}, "run_times": {"this_property": ["r²SCAN+rVV10 single point with electric field gradients, 2 runs (24 atoms, spin-polarised): 5.3 min (120 k-points) and 14 min (252 k-points) on 16 vCPUs (Intel Xeon)."]}}